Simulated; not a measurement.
{"formula": "Ba3Mn2V4O14F2", "space_group": "C2/m", "property": "band gap", "method": {"name": "HSE06, without phonons or spin–orbit coupling", "program": "dft", "known_error": "In our tests on 44 magnetic insulators of 3d metals, HSE06 missed the measured gap, mostly an edge of absorption, by 0.7 eV on average, and was usually too wide."}, "notes": ["Whether the gap is direct is judged in the zone of the magnetic cell, which is twice as large as the crystal's primitive cell and folds its bands.", "Excitations within a partly filled d shell can absorb light far below this gap.", "The remaining notes are on the crystal's structure and ground state.", "r²SCAN+U can choose the wrong magnetic order, or give one to a crystal that really has none."], "structure": {"cell": {"a": 14.394, "b": 5.51, "c": 9.628, "beta": 107.06}, "sites": [["Ba", "2a", 0, 0, 0], ["Ba", "4i", 0.3941, 0, 0.6359], ["Mn", "4i", 0.1003, 0, 0.6603], ["V", "4i", 0.2376, 0, 0.2795], ["V", "4i", 0.3699, 0, 0.0892], ["O", "4i", 0.1208, 0, 0.2778], ["O", "4i", 0.2457, 0, 0.0964], ["O", "4i", 0.3869, 0, 0.925], ["O", "8j", 0.0729, 0.256, 0.8151], ["O", "8j", 0.2074, 0.2516, 0.6293], ["F", "4h", 0, 0.231, 0.5]], "relaxed_in": "r²SCAN+U (U = 1.7 eV on Mn and 1 eV on V)", "starting_structure": "a calculated one from the Open Quantum Materials Database"}, "values": {"band_gap_eV": 3.91, "gap_type": "direct", "least_direct_gap_eV": 3.91, "sizes_of_the_largest_moments_within_atomic_spheres_μB": {"Mn": 4.25}}, "ground_state": {"method": "r²SCAN+U", "program": "dft", "energy_above_hull_meV_per_atom": 0, "band_gap_eV": 2.9, "magnetic_order": "antiferromagnetic"}, "run_times": {"this_property": ["HSE06 single point with band energies (50 atoms, 12 k-points, bands at 8 k-points, spin-polarised): 2.7 min on 32 vCPUs (AMD EPYC)."]}}